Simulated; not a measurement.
{"formula": "CeSeCl", "space_group": "P2_1/c", "property": "refractive index and optical absorption", "method": {"name": "r²SCAN+rVV10 by independent particles, moved to HSE06's gap, without excitons, local fields, phonons or spin–orbit coupling", "program": "dft", "known_error": "We have no test on magnets, and in our tests on 54 other crystals with direct gaps over 1.2 eV, it missed the refractive index measured below the gap by 3% on average."}, "notes": ["Spin–orbit coupling, which is left out, splits a partly filled f shell, and may change the gap and this spectrum markedly.", "The onsets share the error of HSE06's gap. We have no test on such magnets, and in our tests on 44 magnetic insulators of 3d metals HSE06 missed the measured gap by 0.7 eV on average.", "Coordinates of k are in the reciprocal axes of the conventional cell.", "The remaining notes are on the crystal's structure and ground state.", "r²SCAN leaves the 4f electron of trivalent Ce at the Fermi level, which can make an insulator a metal. A partly filled 4f shell has several states in r²SCAN, and a calculation can end in one that is up to 0.1 eV per atom above the lowest.", "r²SCAN+rVV10 can choose the wrong magnetic order, or give one to a crystal that really has none."], "caution": "Some of these results are doubtful; see the notes after them.", "structure": {"cell": {"a": 7.021, "b": 7.069, "c": 7.304, "beta": 101.97}, "sites": [["Ce", "4e", 0.1998, 0.0488, 0.2947], ["Se", "4e", 0.0699, 0.7462, 0.5143], ["Cl", "4e", 0.4466, 0.186, 0.643]], "relaxed_in": "r²SCAN+rVV10", "starting_structure": "a calculated one, made by putting other elements into a structure from the Materials Project or the Crystallography Open Database and relaxing it with the learned potential PET-OMat"}, "values": {"refractive_index_at_long_wavelengths": 2.09, "electronic_permittivity": 4.35, "refractive_index_at_589_nm": 2.15, "refractive_index_at_589_nm_by_polarisation": {"perpendicular to the bc plane": 2.06, "along c": 2.19, "along b": 2.2}, "birefringence_at_long_wavelengths": 0.123, "birefringence_at_589_nm": 0.146, "abbe_number": 21, "onset_of_direct_absorption_at_1_per_μm_eV": 3.24, "onset_above_band_gap_eV": 0.06, "onset_of_direct_absorption_at_10_per_μm_eV": 3.31, "direct_absorption_at_589_nm_per_μm": 0, "efficiency_of_an_ideal_solar_cell_0.5_μm_thick_by_direct_absorption_percent": 2.0}, "ground_state": {"method": "r²SCAN+rVV10", "program": "dft", "energy_above_hull_meV_per_atom": 50, "magnetic_order": "ferromagnetic", "kind_of_order_is_decided_in_this_method": false}, "notes_on_the_results": {"notes": ["Every transition is moved up by 2.35 eV, which makes the least direct gap 3.24 eV, as in HSE06. The band gap in HSE06 is 3.18 eV, and without phonons nothing is absorbed between the two.", "The transition across r²SCAN+rVV10's least direct gap, at the zone-boundary point k = (0.5, 0.5, 0), is weak: its Kane energy 2|p|²/m is 0.01 eV, as a mean over polarisations. Several states lie at each end, and the Kane energy is summed over those at one end. The first transition at that point whose mean Kane energy is 1 eV or more lies 1.86 eV higher. But absorption is strong just above that gap, so the transition across the least direct gap doesn't describe the edge.", "The polarisations' onsets lie close together: their spread, from where one reaches 1 per μm to where all do, is 0.01 eV.", "Up to 10 eV, the mean ε₂, smoothed by 0.1 eV, has peaks of 0.86 at 3.4 eV, 3.6 at 5.5 eV and 7.5 at 9.0 eV.", "Sunlight (AM1.5G) offers 1.1 mA/cm² above the band gap of 3.18 eV, of which a film 500 nm thick on a mirror, with no reflection at its front, absorbs 0.8 by direct transitions. With only the radiative loss of a perfect absorber with that gap, a film's efficiency would be 2.0%. That is as uncertain as the absorption near the edge.", "The shift exceeds the gap that it corrects, so the strength of the absorption near the edge is uncertain. Where that absorption is strong, the index is uncertain too, even at long wavelengths. In a magnet one shift for all transitions is crude, and those within an ion's own shell, which colour many such crystals, are missing. r²SCAN+rVV10 misplaces the f levels of Ce, so the transitions from or to them are unreliable.", "The remaining notes are on the crystal's structure and ground state.", "The crystal lies 50 meV per atom above another structure of this formula, one built by analogy with a form of LaSeCl, in space group Pnma.", "The magnetic order is undecided, since the lowest states are too close to rank with confidence.", "Beside the open 4f shell of trivalent Ce, the gap in r²SCAN+rVV10 usually opens at the 4f levels, and one of this size was typically a third of HSE06's in our tests."]}, "run_times": {"this_property": ["HSE06 single point with band energies (12 atoms, 3×3×3 k-mesh, bands at 10 k-points, spin-polarised): 25 min on 16 vCPUs (AMD EPYC).", "r²SCAN+rVV10 single point with independent-particle optics, 2 runs (12 atoms, 120 k-points, spin-polarised): 7.3 min (1 k-point for the optics, 68 empty bands) and 32 min (111 empty bands, k·p interpolation between the k-points) on 16 vCPUs (Intel Xeon).", "Together these used 17 vCPU-hours."]}}